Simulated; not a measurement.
{"formula": "YAuGe", "space_group": "P6_3mc", "property": "surface energy and work function", "of": {"face": "(0 0 0 1)", "terminations": ["Au, with Ge at 0.56 Å beneath it as cut", "Y, with Ge at 1.55 Å beneath it as cut"]}, "method": {"name": "r²SCAN on a slab", "program": "dft", "known_error": "In our r²SCAN tests, work functions were 0.2 eV too low on average and up to 0.7 (37 faces of 16 crystals), and five elements' mean surface energies within 21% of measurement; compounds' are untested."}, "notes": ["The surface stress is rough: in our test on one face of a metal, it went from 0.8 to 1.9 N/m with the mesh and the thickness.", "The slab's two sides differ, so its energy and stress are their means, and any pair of numbers is in the order of the terminations.", "The slab is bare and stoichiometric. A learned potential (PET-OMat) chose its cut and starting positions, from which r²SCAN relaxed it, with its middle held. A reconstruction may have been missed, and no other thickness was tried.", "The values leave out spin–orbit coupling."], "caution": "The crystal's structure or ground state is in some doubt; see the notes after the results.", "structure": {"cell": {"a": 4.422, "c": 7.414}, "sites": [["Y", "2a", 0, 0, 0], ["Au", "2b", "1/3", "2/3", 0.2163], ["Ge", "2b", "1/3", "2/3", 0.7914]], "relaxed_in": "r²SCAN", "starting_structure": "a measured one from the Crystallography Open Database", "slab": {"atoms": 12, "thickness_A": 14.8, "surface_cell": {"a": 4.42, "b": 4.42, "gamma": 120.0}}}, "values": {"mean_surface_energy_J_per_m2": 1.39, "work_function_eV": [5.01, 3.53], "mean_tensile_surface_stress_averaged_over_directions_N_per_m": 0.8, "outer_atoms_move_out_from_slab_middle_A": [{"Au": -0.37}, {"Y": -0.1}]}, "ground_state": {"method": "r²SCAN", "program": "dft", "energy_above_hull_meV_per_atom": 0, "magnetic_order": "none"}, "notes_on_the_results": {"notes": ["The cut breaks 17.7 Y–Au (3.01 Å) and 17.7 Y–Ge (3.34 Å) bonds per nm², besides 5.9 Au–Ge (3.15 Å) contacts, for the two new faces together.", "Another cut of this face gives 1.42 J/m², as the mean of its two sides.", "The remaining notes are on the crystal's structure and ground state.", "Learned potentials relaxed some other structures of this formula and put them higher, and DFT didn't calculate them, so one may still be lower.", "Spin–orbit coupling takes the ground state's density of states at the Fermi level from 0.13 to 0.10 per eV per atom."]}, "run_times": {"this_property": ["The learned potential PET-OMat, first guess at the structure, which DFT may not use (6 atoms): 6 s on 4 vCPUs (AMD EPYC).", "The learned potential PET-OMat, screening and relaxations of candidate slabs, 3 runs (at most 112 atoms): from 30 s (1 face) to 3.1 min (12 faces) on 16 vCPUs (Intel Xeon), summing to 4.1 min.", "r²SCAN relaxation in a fixed cell, 6 runs (cell with vacuum): from 16 s (12 atoms, 81 k-points, 4 steps) to 5.1 min (60 atoms, 20 k-points, 6 steps) on 16 vCPUs (AMD EPYC), summing to 11 min.", "r²SCAN single point, 7 runs: from 30 s (12 atoms, 936 k-points) to 4.6 min (60 atoms, 42 k-points, cell with vacuum) on 16 vCPUs (AMD EPYC), summing to 12 min.", "r²SCAN single point, 4 runs: from 22 s (6 atoms, 1,521 k-points) to 3.1 min (6 atoms, 1,950 k-points) on 4 vCPUs (AMD EPYC), summing to 6.3 min.", "Together these used 7.7 vCPU-hours.", "These runs were for 6 cuts of its faces together."]}}